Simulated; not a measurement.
{"formula": "K2TiI2Cl4", "space_group": "I4/mmm", "property": "refractive index and optical absorption", "method": {"name": "r²SCAN+rVV10 by independent particles, moved to HSE06's gap, without excitons, local fields, phonons or spin–orbit coupling", "program": "dft", "known_error": "In our tests on 54 crystals with direct gaps over 1.2 eV, it missed the refractive index measured below the gap by 3% on average, while Abbe numbers were about a quarter too high, and absorption near the edge was often only half the measured."}, "notes": ["If p, d or f levels of I form a band edge, spin–orbit coupling mixes them, which can brighten a weak or forbidden transition, though not one that parity forbids, and can shrink the spread between polarisations.", "The onsets share the error of HSE06's gap. We have no test on such crystals, and in our tests on other compounds of early transition metals HSE06 was usually wider than the measured gap, mostly an edge of absorption, by 0.4 to 1.0 eV.", "The remaining notes are on the crystal's structure and ground state.", "The gap of a halide in r²SCAN+rVV10 is typically 25 to 35% too narrow, by our tests.", "With spin–orbit coupling a gap in r²SCAN+rVV10 is usually too narrow, so it needn't be nearer the real one than the gap without."], "caution": "Some of these results are doubtful; see the notes after them.", "values": {"refractive_index_at_long_wavelengths": 2.05, "electronic_permittivity": 4.2, "refractive_index_at_589_nm": 2.28, "refractive_index_at_589_nm_by_polarisation": {"across c": 2.22, "along c": 2.41}, "birefringence_at_long_wavelengths": 0.124, "birefringence_at_589_nm": 0.193, "abbe_number": null, "onset_of_direct_absorption_at_1_per_μm_eV": 2.49, "onset_above_band_gap_eV": 0.02, "onset_of_direct_absorption_at_10_per_μm_eV": 2.68, "direct_absorption_at_589_nm_per_μm": 0, "efficiency_of_an_ideal_solar_cell_0.5_μm_thick_by_direct_absorption_percent": 12.6}, "structure": {"cell": {"a": 7.15, "c": 10.7}, "sites": [["K", "4d", 0, 0.5, 0.25], ["Ti", "2a", 0, 0, 0], ["I", "4e", 0, 0, 0.2609], ["Cl", "8h", 0.2299, 0.2299, 0]], "relaxed_in": "r²SCAN+rVV10", "starting_structure": "a calculated one from the Alexandria database"}, "ground_state": {"method": "r²SCAN+rVV10", "program": "dft", "energy_above_hull_meV_per_atom": 23, "magnetic_order": "none"}, "notes_on_the_results": {"notes": ["Every transition is moved up by 0.81 eV, which makes the least direct gap 2.47 eV, as in HSE06. That is also its band gap.", "The transition across r²SCAN+rVV10's least direct gap, at Γ, is weak: its Kane energy 2|p|²/m is 0.52 eV, as a mean over polarisations (0.77 across c and 0.00 along c). That is summed over the 2 transitions within about 0.03 eV of the lowest. The first transition at that point whose mean Kane energy is 1 eV or more lies 1.53 eV higher.", "Some polarisation reaches 1 per μm at 2.47 eV, and at 2.59 eV all of them do, a spread of 0.12 eV. By axis, it is first reached at 2.47 eV across c and 2.59 eV along c.", "Up to 9 eV, the mean ε₂, smoothed by 0.1 eV, has peaks of 5.5 at 2.9 eV, 7.0 at 4.3 eV, 1.8 at 6.6 eV and 2.6 at 7.4 eV.", "The mean index rises by 0.5029 from 656 to 486 nm, for an Abbe number of 2.6, which doesn't count, since the crystal absorbs at or near those wavelengths.", "Sunlight (AM1.5G) offers 6.6 mA/cm² above the band gap of 2.47 eV, of which a film 500 nm thick on a mirror, with no reflection at its front, absorbs 6.3. With only the radiative loss of a perfect absorber with that gap, a film's efficiency would be 12.6%.", "Spin–orbit coupling, which is left out, narrows the least direct gap by 0.19 eV, and may move the onsets by as much."]}, "run_times": {"this_property": ["HSE06 single point with band energies (9 atoms, 75 k-points, bands at 4 k-points): 16 s on 16 vCPUs (AMD EPYC).", "r²SCAN+rVV10 single point with independent-particle optics (9 atoms, 75 k-points, 100 bands, k·p interpolation between the k-points): 64 s on 4 vCPUs (Intel Xeon).", "r²SCAN+rVV10 single point with independent-particle optics (9 atoms, 75 k-points, 1 k-point for the optics, 23 empty bands): 36 s on 4 vCPUs (Intel Xeon).", "Together these used 11 vCPU-minutes."]}}